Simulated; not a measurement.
{"formula": "Cs3P2", "space_group": "C2/c", "property": "electric field gradients and quadrupole couplings", "method": {"name": "r²SCAN+rVV10", "program": "dft", "known_error": "In our tests on 74 crystals, none a known magnet or with a U, 83 quadrupole couplings lay typically 10% from the measured ones, but small ones can be far off, and in four salts with nearly degenerate d orbitals Fe's Mössbauer splittings were mostly 1.6 to 3 times too large."}, "notes": ["The gradients are for atoms at rest. Vzz is the tensor's principal value of largest size. A coupling is the size of eQVzz/h, for the isotope's tabulated quadrupole moment Q (Stone, IAEA, INDC(NDS)-0833, 2021). A site's number counts its element's sites in the structure's order.", "The gradients are those of the magnetic state, whose order, uneven filling of the orbitals or slight distortion can give a site a gradient or an asymmetry that the structure's symmetry forbids. Where it makes a site's atoms differ, the largest is given. An NQR line leaves out the hyperfine field of that order, which would split it."], "caution": "Some of these results are doubtful; see the notes after them.", "structure": {"cell": {"a": 9.02, "b": 9.242, "c": 9.224, "beta": 103.93}, "sites": [["Cs", "4e", 0, 0.1717, 0.25], ["Cs", "8f", 0.2081, 0.4591, 0.977], ["P", "8f", 0.0785, 0.2053, 0.6791]], "relaxed_in": "r²SCAN+rVV10", "starting_structure": "a calculated one, made by putting other elements into a structure from the Materials Project or the Crystallography Open Database and relaxing it with the learned potential PET-OMat"}, "values": {"sites": {"Cs1": {"Vzz_1e21_V_per_m2": -2.52, "asymmetry": 0.68, "Vzz_axis": "at 75° to its shortest bond (to P)", "isotope": "133Cs", "quadrupole_coupling_size_MHz": 0.209, "highest_NQR_line_MHz": 0.043}, "Cs2": {"Vzz_1e21_V_per_m2": 6.21, "asymmetry": 0.82, "Vzz_axis": "at 89° to its shortest bond (to P)", "isotope": "133Cs", "quadrupole_coupling_size_MHz": 0.515, "highest_NQR_line_MHz": 0.102}, "P": {"Vzz_1e21_V_per_m2": 4.56, "asymmetry": 0.4}}}, "ground_state": {"method": "r²SCAN+rVV10", "program": "dft", "energy_above_hull_meV_per_atom": 0, "magnetic_order": "ferromagnetic", "kind_of_order_is_decided_in_this_method": false}, "notes_on_the_results": {"notes": ["At P, a coarser mesh of k-points may change the gradient by up to a quarter, or by 0.04 × 10²¹ V/m² where it is small.", "Where the asymmetry is near 1, Vzz's sign and axis say little.", "The remaining notes are on the crystal's structure and ground state.", "DFT often gives a metal weak moments that the real one lacks, so this one's may not be real."]}, "run_times": {"this_property": ["r²SCAN+rVV10 single point with electric field gradients, 2 runs (10 atoms, spin-polarised): 87 s (605 k-points) and 2.6 min (1,080 k-points) on 16 vCPUs (Intel Xeon)."]}}